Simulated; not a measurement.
{"formula": "KLiPaSe3", "space_group": "Cmcm", "property": "effective masses", "method": {"name": "r²SCAN+rVV10 without spin–orbit coupling or phonons, as the bare bands' conductivity masses, averaged over each edge's carriers at 300 K", "program": "The DFT code and BoltzTraP2 26.3.1"}, "notes": ["A carrier's mass is the harmonic mean over directions.", "The distance to the next band is the least at one k-point, among the states within 0.1 eV of the edge.", "The masses are averaged over magnetic domains.", "The moments are held in their order, which a real crystal may have lost at 300 K. Another order, even of nearly the same energy, can halve or double a heavy mass.", "Values are capped at 50 mₑ. A heavier mass is only rough, and the interpolation's noise can make it far too light.", "In reality an actinide's 5f bands are much changed by spin–orbit coupling and by correlation, which are left out, so the figures for any edge that is made of them are only a rough guide.", "The remaining notes are on the crystal's structure and ground state.", "Few compounds of Pa have been made, so a missing competing phase is likelier than usual.", "A partly filled 5f shell has several states in r²SCAN, and a calculation can end in one that is up to 0.1 eV per atom above the lowest, with another gap and another ranking of the magnetic orders.", "r²SCAN puts the filled 5f levels of protactinium too high and the empty ones too low, so the real gap may be much wider than r²SCAN's.", "With spin–orbit coupling a gap in r²SCAN+rVV10 is usually too narrow, so it needn't be nearer the real one than the gap without.", "r²SCAN+rVV10 can choose the wrong magnetic order, or give one to a crystal that really has none."], "caution": "Some of these results are doubtful; see the notes after them.", "values": {"electron_mass_mₑ": 6.7, "electron_masses_by_direction_mₑ": {"along a": 3.4, "along c": 11, "along b": 14}, "electron_density_of_states_mass_mₑ": 9.5, "effective_density_of_conduction_states_at_300_K_per_cm3": 7.3e+20, "distance_to_the_next_conduction_band_of_its_spin_eV": 0.0, "hole_mass_mₑ": "over 50", "hole_masses_by_direction_mₑ": {"along c": "over 50", "along a": "over 50", "along b": "over 50"}, "hole_density_of_states_mass_mₑ": 27, "effective_density_of_valence_states_at_300_K_per_cm3": 3.6e+21, "distance_to_the_next_valence_band_of_its_spin_eV": 0.0}, "structure": {"cell": {"a": 4.257, "b": 14.027, "c": 10.996}, "sites": [["K", "4c", 0, 0.2572, 0.25], ["Li", "4c", 0, 0.5359, 0.25], ["Pa", "4a", 0, 0, 0], ["Se", "4c", 0, 0.9381, 0.25], ["Se", "8f", 0, 0.37, 0.5562]], "relaxed_in": "r²SCAN+rVV10", "starting_structure": "a calculated one from the Open Quantum Materials Database"}, "ground_state": {"method": "r²SCAN+rVV10", "program": "dft", "energy_above_hull_meV_per_atom": 0, "magnetic_order": "antiferromagnetic"}, "notes_on_the_results": {"notes": ["Holes: 220 mₑ along c, 230 along a and 250 along b, with a harmonic mean of 230. Their density-of-states mass, with all bands and valleys, is 27.5 mₑ. At the edge's own wavevector, the next band of its spin lies 0.02 eV lower. Among the states within 0.1 eV of the edge, that vertical distance falls to zero.", "The gap of these bands, 0.85 eV, is well under HSE06's, 2.37, so their edges may be other states than the real ones, or have other shapes.", "The magnetic cell is twice as large as the crystal's primitive cell. That folds the bands, so the next band can be the same one, brought from another wavevector.", "The remaining notes are on the crystal's structure and ground state.", "The ground state's moments on protactinium are the spins alone, without the orbital moments that spin–orbit coupling brings. The real moments on protactinium, and their order, may be quite different, or they may vanish.", "The ground state's band edges weren't searched for again with spin–orbit coupling, so its gap with that may be too wide."], "on_the_method": {"known_error": "We have no test on magnets or on bands as narrow as its electrons' and holes', whose masses depend strongly on the functional, and whose real carriers often hop as small polarons."}}, "run_times": {"this_property": ["r²SCAN+rVV10 single point with band energies, 6 runs (24 atoms, 72 k-points, spin-polarised): from 21 s (bands at 2 k-points) to 4.5 min (bands at 320 k-points) on 16 vCPUs, summing to 15 min.", "BoltzTraP2, band interpolation and Boltzmann transport (24 atoms, 20 bands, 471 irreducible k-points): 7 s on 4 vCPUs (Intel Xeon).", "Together these used 4.1 vCPU-hours."]}}